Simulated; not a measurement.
{"material": "amorphous Nb₄₇Bi₂₄La₁₅Zn₁₄ oxide", "nominal_atomic_percent": {"Bi": 8.28, "La": 5.17, "Nb": 16.21, "O": 65.52, "Zn": 4.83}, "how_its_cells_were_made": "The learned potential PET-MAD-S 1.6 cooled 6 melts of about 101 atoms (starting temperature 3400 to 4100 K) at 74 to 91 K/ps, with its pressure corrected to DFT's, to 45% of their starting temperature, and then to 300 K in a few ps. VASP, in r²SCAN+rVV10 without spin, then relaxed each glass's atoms and volume at 0 K. Springs kept the hot anions from pairing. So fast a quench leaves more disorder than a real glass has, and the composition may really crystallise or unmix.", "cells": 6, "density": {"method": "The volume that VASP's r²SCAN+rVV10 gave after the learned potential's quench.", "known_error": "It was 4% from the measured density (root mean square) in 45 oxide glasses and dense films.", "g_per_cm3": 6.13}, "thermal_conductivity": {"method": "Calculated by the harmonic theory of Allen and Feldman, in r²SCAN+rVV10 without spin, by our plane-wave PAW DFT code. That relaxed each cell's atoms again at its volume, to 0.003 eV/Å, and found its force constants by perturbation theory, at 500 eV and Γ. They were interpolated to 4×4×4 wavevectors, with the long-ranged forces of the Born charges. A mode's diffusivity sums its couplings to the others by the heat flux, and we gave that sum's delta function a Gaussian's standard deviation of 0.93 to 0.96 meV, which is four spacings of the lower half of the modes. The modes have Bose–Einstein statistics, and the structure is frozen at every temperature. Anharmonicity, the long free paths of sound waves, any electrons' heat and a film's interfaces are left out.", "known_error": "It usually reads low, and it failed its check on films. For about 55 bulk oxide glasses at room temperature, it gave a median 0.8 of the measured value, and 0.65 to 1.1 for eight in ten. About a quarter of those were measured as diffusivities, which we multiplied by our own heat capacities. For 19 oxide and nitride films the median was 0.8 too, but that range was 0.5 to 1.6, and it predicted the changes between one laboratory's films no better than assuming none. In–Zn and In–Ga–Zn oxides read 0.45 to 0.75, and no oxide of Hf or Zr could be checked. Other temperatures are nearly unchecked, and the cold values can be much lower still, as Si₃N₄'s was at 100 K.", "numerical_tests": "In tests on three to fourteen oxide cells each, other k-points, a higher cutoff or HSE06 moved the value at 300 K by under 2%. Twice the atoms moved Al₂O₃'s by 2%, and SiO₂'s by −1 ± 8%. VASP's force constants, with our own sum, agreed within 3% in two cells.", "cautions": ["Some of these results are doubtful; see the notes after them."], "at_300_k_w_per_m_k": 0.688, "its_standard_error_over_the_cells": 0.02, "by_cell_at_300_k_w_per_m_k": {"1": 0.712, "2": 0.647, "3": 0.705, "4": 0.745, "5": 0.666, "6": 0.651}, "thermal_diffusivity_at_300_k_mm2_per_s": 0.306, "by_temperature_w_per_m_k": {"100 K": 0.371, "150 K": 0.493, "200 K": 0.58, "250 K": 0.642, "300 K": 0.688, "400 K": 0.745, "500 K": 0.777, "600 K": 0.796}, "notes_on_the_results": {"cautions": ["In cells 1, 2 and 5, some interpolated modes away from Γ are imaginary, and are left out."]}}, "minimum_thermal_conductivity": {"method": "Cahill and Pohl's formula, for comparison, with the speeds of sound from Voigt's averages of VASP's r²SCAN+rVV10 elastic constants. For those a learned potential proposed how the ions follow a strain.", "known_error": "For about 75 oxides and nitrides, the value at 300 K was a median 1.0 times the measured one, and 0.7 to 1.6 for eight in ten. Such cells' Young's moduli average about a fifth under the measured ones, so the speeds are probably a tenth low.", "longitudinal_and_transverse_speeds_km_per_s": [4.05, 2.1], "at_300_k_w_per_m_k": 0.72, "at_high_temperature_w_per_m_k": 0.78}, "thermodynamics": {"method": "Our harmonic sums over the same r²SCAN+rVV10 modes of our DFT code, at constant volume.", "known_error": "They weren't checked against measurements. They leave out anharmonicity, expansion, the glass transition and the configurational entropy.", "heat_capacity_j_per_g_k": {"100 K": 0.175, "150 K": 0.247, "200 K": 0.3, "250 K": 0.339, "300 K": 0.367, "400 K": 0.403, "500 K": 0.423, "600 K": 0.436}, "vibrational_entropy_at_300_k_j_per_k_and_mole_of_atoms": 23.3, "zero_point_energy_mev_per_atom": 62.3}, "vibrations": {"method": "Our sums over the same harmonic r²SCAN+rVV10 modes and Allen–Feldman diffusivities of our DFT code, with the cells pooled. A participation ratio is 1 where all atoms share a mode's energy equally.", "known_error": "They weren't checked against measurements. In four cells of various glasses, VASP's wavenumbers agreed within about 5 cm⁻¹ (root mean square). So small a cell describes the lowest band poorly, and overstates a localised mode's participation ratio.", "columns": ["per cent of the modes", "their mean diffusivity in mm²/s", "per cent of the conductivity at 300 K", "their mean participation ratio at Γ", "per cent of the infrared intensity at Γ, by the Born charges of every cell"], "by_wavenumber_per_cm": {"0 to 50": [4.0, 0.579, 9.5, 0.17, 0.5], "50 to 100": [10.8, 0.37, 16.5, 0.23, 2.0], "100 to 150": [10.3, 0.33, 13.8, 0.35, 4.3], "150 to 200": [9.6, 0.297, 11.2, 0.42, 5.5], "200 to 250": [8.9, 0.275, 9.3, 0.4, 6.6], "250 to 300": [8.1, 0.276, 8.1, 0.39, 7.6], "300 to 350": [7.5, 0.274, 7.0, 0.35, 8.2], "350 to 400": [7.0, 0.246, 5.6, 0.32, 7.7], "400 to 450": [5.8, 0.232, 4.0, 0.27, 7.7], "450 to 500": [4.6, 0.232, 3.0, 0.22, 7.4], "500 to 550": [4.1, 0.232, 2.4, 0.19, 8.6], "550 to 600": [3.7, 0.277, 2.3, 0.2, 8.0], "600 to 650": [3.8, 0.313, 2.4, 0.23, 8.8], "650 to 700": [3.1, 0.331, 1.9, 0.22, 8.1], "700 to 750": [2.4, 0.346, 1.4, 0.22, 3.6], "750 to 800": [2.4, 0.269, 1.0, 0.17, 2.2], "800 to 850": [2.3, 0.121, 0.4, 0.1, 1.6], "850 to 900": [1.3, 0.099, 0.2, 0.07, 1.2], "900 to 950": [0.2, 0.032, 0.0, 0.04, 0.2], "950 to 1000": [0.1, 0.015, 0.0, 0.02, 0.1]}}, "dielectric_response": {"method": "Perturbation theory in r²SCAN+rVV10 by our DFT code, on a shifted 2×2×2 mesh, with the ions' part from the harmonic modes at Γ. One soft mode can dominate that part in a cell, so these are medians over every cell.", "known_error": "These weren't themselves checked against measurements. In 356 oxide cells both constants were a median 2% above those of a method in VASP, whose static constant erred by about 25% against measured oxides. That one was 1.6 to 1.8 times too high for five of nine films with much La or Zr, and only 0.4 to 0.6 of the four highest measured constants, those of Nb₂O₅, SrTa₂O₆, LaLuO₃ and a bismuth borate.", "electronic_dielectric_constant": 4.74, "static_dielectric_constant": 32.2, "mean_born_charges_e": {"Bi": 4.41, "La": 4.49, "Nb": 5.73, "O": -2.51, "Zn": 2.33}}, "run_times": ["r²SCAN+rVV10 relaxation, perturbation theory with a field and Allen–Feldman sums in our DFT code, 6 runs (99 to 102 atoms): 695 to 898 s each on 16 vCPUs (AMD EPYC)."]}